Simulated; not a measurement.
{"molecule": "HNMe2", "what": "How dimethylamine ionises, takes up an electron and breaks into ions, in the gas", "formula": "C2H7N", "smiles": "CNC", "about": "Each species is calculated as one molecule in vacuum, in its lowest form found. Molecules are chosen to fill series, and some have never been made.", "series": ["The ions of alkylamines, in the gas", "Ions by the loss of H from alkylamines, in the gas", "Ions by the loss of CH3 from alkylamines, in the gas"], "method": {"program": "PySCF 2.15.1, with density fitting. Our own code converges most of its orbitals, by direct minimisation, moves the atoms, and does some of its sums in a faster order.", "structures": "Relaxed in ωB97X-D3(BJ) and def2-TZVP (def2-SVP on C and H past 12 atoms), with core potentials beyond Kr, and with diffuse s and p functions for an anion. Differences of its forces gave the harmonic vibrations. Hirshfeld's charges and spins rest on spherical, spin-restricted Hartree–Fock atoms in their ground configurations, with fractional fillings.", "search": "A neutral's shapes, conformers and spins were searched with the learned potential OrbMol-v2, and then with DFT. Each ion was relaxed in its likely spins, first in def2-SVP, from the neutral's structure, from forms that the potential proposed and, with up to 8 atoms, from stretched and bent ones. NMe2⁺ also started with a hydrogen moved on to the radical's N, O or S. An ion is given in the lowest form that any start reached, even if its bonds changed. Other isomers weren't searched for, and may lie lower.", "energies": "Differences of single points on those structures, with all electrons and scalar relativity (X2C), in x2c-TZVPPall with diffuse s, p and d functions (on H, x2c-TZVPall with a diffuse s). Each electronic state is the lowest found in ωB97X-D3(BJ), and the other methods start from it. Open shells are unrestricted, and so is a singlet where that was found to lower it. The main method is ωB97M-V, whose VV10 term is added after convergence, and B2GP-PLYP is a double hybrid. Each species has the spin that is lowest in ωB97M-V, unless all three other functionals put another lower. PBE0, and r²SCAN more so, tend to spread a hole or an extra electron too widely, which makes such ions too stable. An anion counts only if it holds its electron, in ωB97M-V and at its own structure, since the energy of one that doesn't depends on the basis.", "CCSD(T)": "On BHandHLYP's determinant of the same state, in x2c-QZVPPall with diffuse s to f functions (on H, x2c-TZVPPall with diffuse s and p). The empty orbitals are cut to the natural ones with fillings over about 10⁻⁴, and MP2 adds the rest. The valence is correlated, with the outer core of groups 1 to 12 and the filled d shell of groups 13 and 14. It isn't extrapolated to a complete basis.", "shared_terms": "Every method's value includes the same spin–orbit shift, from two-component X2C with Boettger's screening, in a split-valence basis, with 30% exact and 70% non-collinear Slater exchange, whose spin part is scaled where a transition metal's spin would otherwise change. In tests that scaling itself lowered a state by up to 0.14 eV (2% of an ionisation energy), and which states had it isn't recorded. The shift can also miss much of a degenerate level's lowering, which matters most in small radicals of heavy metals. Adiabatic values and thresholds are for 0 K, with the same unscaled zero-point energies. Vertical ones have none. An affinity is positive where the anion lies below the neutral.", "neutrals_whose_search_was_refined_in_PBE0-D3(BJ)_in_dft": ["HNMe2", "NMe2", "NHMe", "CH3"]}, "checks_against_measurements": ["On 58 measured vertical ionisation energies of main-group molecules (all closed-shell, and mostly halides, hydrides and organics), ωB97M-V is off by a mean of 0.14 eV (1.3%), which passes the limit of 3% that was set beforehand, as do its trends. Its mean signed error is -0.7%, and its largest is 0.64 eV. Its differences between related molecules are 8% off, and 123 of the 123 that are clearly not zero have the right sign. The other methods' mean errors are PBE0-D3(BJ) 2.6% on 58, r²SCAN-D4 3.9% on 58, B2GP-PLYP-D3(BJ) 1.5% on 58, CCSD(T) 0.8% on 57.", "On 34 measured adiabatic ionisation energies of main-group molecules (mostly small hydrides, halides and alkyls, and none of Ga, In, Sn or Zn), ωB97M-V is off by a mean of 0.16 eV (1.6%), which passes the limit of 3% that was set beforehand, as do its trends. Its mean signed error is -1.5%, and its largest is 0.49 eV. Its differences between related molecules are 6% off, and 62 of the 63 that are clearly not zero have the right sign. The other methods' mean errors are PBE0-D3(BJ) 2.0% on 52, r²SCAN-D4 2.6% on 52, B2GP-PLYP-D3(BJ) 1.4% on 52, CCSD(T) 0.7% on 52. Cases that ωB97M-V was probably fitted to don't count for it.", "On 16 measured thresholds of dissociative ionisation (of halomethanes, three hydrides and three carbonyls), ωB97M-V is off by a mean of 0.25 eV (2.1%), which passes the limit of 3% that was set beforehand, as do its trends. Its mean signed error is -2.1%, and its largest is 0.86 eV. Its differences between related molecules are 8% off, and 20 of the 21 that are clearly not zero have the right sign. The other methods' mean errors are PBE0-D3(BJ) 0.8% on 16, r²SCAN-D4 2.1% on 16, B2GP-PLYP-D3(BJ) 4.0% on 16, CCSD(T) 1.0% on 14.", "Vertical affinities and the other thresholds have no check of their own."], "check_of_the_search": "120 of these molecules, of up to 25 atoms, were drawn at random and calculated again from other starts, with twice the search. Of 63 main-group ones, 59 kept their ionisation energies and adiabatic affinity within 0.05 eV (about 0.5% of an ionisation energy), and in 1 a value changed by over 0.2 eV or only one search found the ion. Of 57 with a transition metal, 54 kept their ionisation energies and adiabatic affinity within 0.05 eV (about 0.5% of an ionisation energy), and in none a value changed by over 0.2 eV or only one search found the ion.", "check_in_a_second_code": "Psi4 1.11 repeated ωB97M-V's single points for 56 small molecules drawn at random, from its own first guess and with no search for the electronic state. Of 99 adiabatic ionisation energies and affinities, 88 agree within 0.02 eV (about 0.2% of an ionisation energy, or 1% of an affinity), and 9 differ by over 0.1 eV. In 8 of those Psi4's total energies are the higher, as they would be if it stopped in a higher state. The median difference is 0.3 meV. ", "ionisation": {"vertical_ionisation_energy": {"eV": {"ωB97M-V": 8.93, "PBE0-D3(BJ)": 8.78, "r²SCAN-D4": 8.68, "B2GP-PLYP-D3(BJ)": 8.92, "CCSD(T)": 9.01}, "agreement": "They agree on its sign, and span 0.33 eV (4% of ωB97M-V's).", "of_which_eV": {"spin–orbit": 0.0}}, "adiabatic_ionisation_energy": {"eV": {"ωB97M-V": 8.19, "PBE0-D3(BJ)": 8.04, "r²SCAN-D4": 7.94, "B2GP-PLYP-D3(BJ)": 8.17, "CCSD(T)": 8.29}, "agreement": "They agree on its sign, and span 0.35 eV (4% of ωB97M-V's).", "of_which_eV": {"zero-point": -0.06, "spin–orbit": 0.0}}, "the_ion's_relaxation_from_the_neutral's_structure_in_ωB97M-V_eV": -0.68, "the_orbital_that_is_emptied_in_ωB97M-V": {"percent_on": {"N 2p": 71, "H 1s": 18, "N 2s": 5, "C 2p": 4}, "rms_radius_Å": 1.4, "without_that_electron_it_is_a": "doublet"}}, "attachment": {"notes": ["At the neutral's structure, HNMe2⁻ isn't bound in these calculations, so no vertical affinity is given.", "No form of HNMe2⁻ was found that holds its electron and lies less than 1 eV above HNMe2, in ωB97X-D3(BJ) and without zero-point energy."]}, "breaking": {"a_threshold_is": "The least energy that an electron has to bring, for two parts at rest in their lowest forms. An ion can appear later than that, since no barrier or rate of breaking is calculated, and attachment happens only at the molecule's resonances, which aren't calculated either. A negative threshold means that the step gives out energy. To break a bond into neutrals or an ion pair, an electron usually has to excite the molecule first, which can take several eV more than the energy given. Only the breaks that are listed were calculated, and another, such as one within a ligand or the loss of H2 or HX, may need less.", "breaks": [{"parts": [{"species": "NMe2", "name": "dimethylaminyl radical", "spins": {"NMe2": "doublet", "NMe2⁺": "singlet", "NMe2⁻": "singlet"}, "in_ωB97M-V_eV": {"adiabatic ionisation energy, to NMe2⁺ (rearranged)": 5.76, "adiabatic electron affinity": 0.47}, "notes": ["NMe2⁺ has 1 stretched or broken C–H bond (1.97 Å) and 1 new N–H contact at a bonding distance (1.02 Å).", "In the search's def2-SVP, the lowest form with the neutral's bonds is a triplet 3.2 eV higher, which may not be a minimum."]}, {"species": "H", "name": "hydrogen atom", "spins": {"H": "doublet", "H⁺": "singlet", "H⁻": "singlet"}, "in_ωB97M-V_eV": {"adiabatic ionisation energy": 13.45, "adiabatic electron affinity": 0.76}}], "thresholds": [{"bond dissociation energy at 0 K": "HNMe2 → NMe2 + H", "eV": {"ωB97M-V": 3.92, "PBE0-D3(BJ)": 3.78, "r²SCAN-D4": 3.69, "B2GP-PLYP-D3(BJ)": 3.87, "CCSD(T)": 3.96}, "agreement": "They agree on its sign, and span 0.27 eV (7% of ωB97M-V's).", "of_which_eV": {"zero-point": -0.42, "spin–orbit": 0.0}}, {"dissociative ionisation": "e⁻ + HNMe2 → NMe2⁺ (rearranged) + H + 2 e⁻", "eV": {"ωB97M-V": 9.68, "PBE0-D3(BJ)": 9.66, "r²SCAN-D4": 9.68, "B2GP-PLYP-D3(BJ)": 9.6, "CCSD(T)": 9.69}, "agreement": "They agree on its sign, and span 0.09 eV (1% of ωB97M-V's).", "of_which_eV": {"zero-point": -0.27, "spin–orbit": 0.0}, "dissociation_energy_of_HNMe2⁺_into_these_in_ωB97M-V_eV": 1.49}, {"dissociative ionisation": "e⁻ + HNMe2 → NMe2 + H⁺ + 2 e⁻", "eV": {"ωB97M-V": 17.37, "PBE0-D3(BJ)": 17.41, "r²SCAN-D4": 17.29, "B2GP-PLYP-D3(BJ)": 17.44, "CCSD(T)": 17.56}, "agreement": "They agree on its sign, and span 0.27 eV (2% of ωB97M-V's).", "of_which_eV": {"zero-point": -0.42, "spin–orbit": 0.0}, "dissociation_energy_of_HNMe2⁺_into_these_in_ωB97M-V_eV": 9.18}, {"dissociative attachment": "e⁻ + HNMe2 → NMe2⁻ + H", "eV": {"ωB97M-V": 3.46, "PBE0-D3(BJ)": 3.38, "r²SCAN-D4": 3.29, "B2GP-PLYP-D3(BJ)": 3.4, "CCSD(T)": 3.45}, "agreement": "They agree on its sign, and span 0.17 eV (5% of ωB97M-V's).", "of_which_eV": {"zero-point": -0.49, "spin–orbit": 0.0}}, {"dissociative attachment": "e⁻ + HNMe2 → NMe2 + H⁻", "eV": {"ωB97M-V": 3.16, "PBE0-D3(BJ)": 3.19, "r²SCAN-D4": 3.01, "B2GP-PLYP-D3(BJ)": 3.36, "CCSD(T)": 3.24}, "agreement": "They agree on its sign, and span 0.35 eV (11% of ωB97M-V's).", "of_which_eV": {"zero-point": -0.42, "spin–orbit": 0.0}}, {"ion pair": "e⁻ + HNMe2 → NMe2⁺ (rearranged) + H⁻ + e⁻", "eV": {"ωB97M-V": 8.92, "PBE0-D3(BJ)": 9.08, "r²SCAN-D4": 9.0, "B2GP-PLYP-D3(BJ)": 9.09, "CCSD(T)": 8.97}, "agreement": "They agree on its sign, and span 0.17 eV (2% of ωB97M-V's).", "of_which_eV": {"zero-point": -0.27, "spin–orbit": 0.0}}]}, {"parts": [{"species": "NHMe", "name": "methylaminyl radical", "spins": {"NHMe": "doublet", "NHMe⁺": "singlet", "NHMe⁻": "singlet"}, "in_ωB97M-V_eV": {"adiabatic ionisation energy, to NHMe⁺ (rearranged)": 5.94, "adiabatic electron affinity": 0.39}, "notes": ["NHMe⁺ has 1 stretched or broken C–H bond (2.00 Å) and 1 new N–H contact at a bonding distance (1.02 Å).", "In the search's def2-SVP, the lowest form with the neutral's bonds is a triplet 3.9 eV higher, which may not be a minimum."]}, {"species": "CH3", "name": "methyl radical", "spins": {"CH3": "doublet", "CH3⁺": "singlet", "CH3⁻": "singlet"}, "in_ωB97M-V_eV": {"adiabatic ionisation energy": 9.74, "adiabatic electron affinity": 0.05}}], "thresholds": [{"bond dissociation energy at 0 K": "HNMe2 → NHMe + CH3", "eV": {"ωB97M-V": 3.43, "PBE0-D3(BJ)": 3.33, "r²SCAN-D4": 3.05, "B2GP-PLYP-D3(BJ)": 3.34, "CCSD(T)": 3.41}, "agreement": "They agree on its sign, and span 0.38 eV (11% of ωB97M-V's).", "of_which_eV": {"zero-point": -0.38, "spin–orbit": 0.0}}, {"dissociative ionisation": "e⁻ + HNMe2 → NHMe⁺ (rearranged) + CH3 + 2 e⁻", "eV": {"ωB97M-V": 9.37, "PBE0-D3(BJ)": 9.42, "r²SCAN-D4": 9.25, "B2GP-PLYP-D3(BJ)": 9.29, "CCSD(T)": 9.36}, "agreement": "They agree on its sign, and span 0.17 eV (2% of ωB97M-V's).", "of_which_eV": {"zero-point": -0.24, "spin–orbit": 0.0}, "dissociation_energy_of_HNMe2⁺_into_these_in_ωB97M-V_eV": 1.18}, {"dissociative ionisation": "e⁻ + HNMe2 → NHMe + CH3⁺ + 2 e⁻", "eV": {"ωB97M-V": 13.17, "PBE0-D3(BJ)": 13.32, "r²SCAN-D4": 13.2, "B2GP-PLYP-D3(BJ)": 13.11, "CCSD(T)": 13.22}, "agreement": "They agree on its sign, and span 0.21 eV (2% of ωB97M-V's).", "of_which_eV": {"zero-point": -0.34, "spin–orbit": 0.0}, "dissociation_energy_of_HNMe2⁺_into_these_in_ωB97M-V_eV": 4.98}, {"dissociative attachment": "e⁻ + HNMe2 → NHMe⁻ + CH3", "eV": {"ωB97M-V": 3.04, "PBE0-D3(BJ)": 3.06, "r²SCAN-D4": 2.8, "B2GP-PLYP-D3(BJ)": 2.98, "CCSD(T)": 2.97}, "agreement": "They agree on its sign, and span 0.26 eV (9% of ωB97M-V's).", "of_which_eV": {"zero-point": -0.43, "spin–orbit": 0.0}}, {"dissociative attachment": "e⁻ + HNMe2 → NHMe + CH3⁻", "eV": {"ωB97M-V": 3.38, "PBE0-D3(BJ)": 3.4, "r²SCAN-D4": 3.18, "B2GP-PLYP-D3(BJ)": 3.39, "CCSD(T)": 3.36}, "agreement": "They agree on its sign, and span 0.22 eV (7% of ωB97M-V's).", "of_which_eV": {"zero-point": -0.41, "spin–orbit": 0.0}}, {"ion pair": "e⁻ + HNMe2 → NHMe⁺ (rearranged) + CH3⁻ + e⁻", "eV": {"ωB97M-V": 9.32, "PBE0-D3(BJ)": 9.5, "r²SCAN-D4": 9.38, "B2GP-PLYP-D3(BJ)": 9.34, "CCSD(T)": 9.31}, "agreement": "They agree on its sign, and span 0.19 eV (2% of ωB97M-V's).", "of_which_eV": {"zero-point": -0.27, "spin–orbit": 0.0}}]}, {"parts": [{"species": "CH2NHMe", "name": "methylaminomethyl radical", "spins": {"CH2NHMe": "doublet", "CH2NHMe⁺": "singlet", "CH2NHMe⁻": "singlet"}, "in_ωB97M-V_eV": {"adiabatic ionisation energy": 5.81, "adiabatic electron affinity": -0.52}}, {"species": "H", "name": "hydrogen atom", "spins": {"H": "doublet", "H⁺": "singlet", "H⁻": "singlet"}, "in_ωB97M-V_eV": {"adiabatic ionisation energy": 13.45, "adiabatic electron affinity": 0.76}}], "thresholds": [{"bond dissociation energy at 0 K": "HNMe2 → CH2NHMe + H", "eV": {"ωB97M-V": 3.87, "PBE0-D3(BJ)": 3.73, "r²SCAN-D4": 3.69, "B2GP-PLYP-D3(BJ)": 3.8, "CCSD(T)": 3.92}, "agreement": "They agree on its sign, and span 0.23 eV (6% of ωB97M-V's).", "of_which_eV": {"zero-point": -0.38, "spin–orbit": 0.0}}, {"dissociative ionisation": "e⁻ + HNMe2 → CH2NHMe⁺ + H + 2 e⁻", "eV": {"ωB97M-V": 9.68, "PBE0-D3(BJ)": 9.66, "r²SCAN-D4": 9.68, "B2GP-PLYP-D3(BJ)": 9.6, "CCSD(T)": 9.69}, "agreement": "They agree on its sign, and span 0.09 eV (1% of ωB97M-V's).", "of_which_eV": {"zero-point": -0.27, "spin–orbit": 0.0}, "dissociation_energy_of_HNMe2⁺_into_these_in_ωB97M-V_eV": 1.49}, {"dissociative ionisation": "e⁻ + HNMe2 → CH2NHMe + H⁺ + 2 e⁻", "eV": {"ωB97M-V": 17.32, "PBE0-D3(BJ)": 17.37, "r²SCAN-D4": 17.29, "B2GP-PLYP-D3(BJ)": 17.38, "CCSD(T)": 17.52}, "agreement": "They agree on its sign, and span 0.23 eV (1% of ωB97M-V's).", "of_which_eV": {"zero-point": -0.38, "spin–orbit": 0.0}, "dissociation_energy_of_HNMe2⁺_into_these_in_ωB97M-V_eV": 9.13}, {"dissociative attachment": "e⁻ + HNMe2 → CH2NHMe⁻ + H", "eV": {"ωB97M-V": 4.38, "PBE0-D3(BJ)": 4.38, "r²SCAN-D4": 4.32, "B2GP-PLYP-D3(BJ)": 4.39, "CCSD(T)": 4.33}, "agreement": "They agree on its sign, and span 0.07 eV (2% of ωB97M-V's).", "of_which_eV": {"zero-point": -0.44, "spin–orbit": 0.0}}, {"dissociative attachment": "e⁻ + HNMe2 → CH2NHMe + H⁻", "eV": {"ωB97M-V": 3.1, "PBE0-D3(BJ)": 3.15, "r²SCAN-D4": 3.01, "B2GP-PLYP-D3(BJ)": 3.3, "CCSD(T)": 3.2}, "agreement": "They agree on its sign, and span 0.29 eV (9% of ωB97M-V's).", "of_which_eV": {"zero-point": -0.38, "spin–orbit": 0.0}}, {"ion pair": "e⁻ + HNMe2 → CH2NHMe⁺ + H⁻ + e⁻", "eV": {"ωB97M-V": 8.92, "PBE0-D3(BJ)": 9.08, "r²SCAN-D4": 9.0, "B2GP-PLYP-D3(BJ)": 9.09, "CCSD(T)": 8.97}, "agreement": "They agree on its sign, and span 0.17 eV (2% of ωB97M-V's).", "of_which_eV": {"zero-point": -0.27, "spin–orbit": 0.0}}]}], "notes": ["In ωB97M-V the lowest dissociative ionisation here is e⁻ + HNMe2 → NHMe⁺ (rearranged) + CH3 + 2 e⁻, at 9.37 eV. It's the lowest in the other methods too.", "Of the thresholds given, the lowest whose ion keeps its own bonds is e⁻ + HNMe2 → CH2NHMe⁺ + H + 2 e⁻, at 9.68 eV.", "In ωB97M-V the lowest dissociative attachment here is e⁻ + HNMe2 → NHMe⁻ + CH3, at 3.04 eV. It's the lowest in the other methods too."]}, "structures": [{"species": "HNMe2", "spin": "singlet", "in_ωB97X-D3(BJ)": {"parts": [{"part": "CH3", "count": 2, "distances_Å": {"C–H": [1.092, 1.094, 1.103]}, "Hirshfeld_charge_e": 0.05}, {"part": "NH", "count": 1, "distances_Å": {"C–N": [1.454, 1.454], "N–H": 1.012}, "Hirshfeld_charge_e": -0.1}], "zero_point_energy_eV": 2.534, "atoms_Å": "C 0.000 0.000 0.000; N 1.236 0.763 0.045; C 2.315 0.033 0.691; H 0.109 -0.990 -0.473; H -0.763 0.562 -0.543; H -0.365 -0.158 1.019; H 1.514 1.017 -0.894; H 2.066 -0.124 1.745; H 2.509 -0.956 0.243; H 3.236 0.619 0.651"}}, {"species": "HNMe2⁺", "spin": "doublet", "⟨S²⟩_in_ωB97M-V": 0.75, "starts_relaxed": {"by the learned potential": 30, "by DFT": 2}, "in_ωB97X-D3(BJ)": {"parts": [{"part": "CH3", "count": 2, "distances_Å": {"C–H": [1.089, 1.092, 1.103]}, "Hirshfeld_charge_e": 0.34, "Hirshfeld_spin": 0.15}, {"part": "NH", "count": 1, "distances_Å": {"C–N": [1.433, 1.433], "N–H": 1.019}, "Hirshfeld_charge_e": 0.31, "Hirshfeld_spin": 0.7}], "zero_point_energy_eV": 2.47, "atoms_Å": "C 0.000 0.000 0.000; N 1.188 -0.722 0.346; C 2.472 -0.118 0.540; H 0.260 0.968 -0.426; H -0.580 0.159 0.924; H -0.613 -0.597 -0.678; H 1.115 -1.733 0.453; H 2.354 0.933 0.805; H 3.023 -0.180 -0.413; H 3.037 -0.672 1.292"}}], "run_times": ["ωB97X-D3(BJ) relaxations of a neutral species, with its vibrations, and its single points in four functionals and with spin–orbit coupling, and its ions at that structure, its Hartree–Fock orbitals and its dipole in small fields, in PySCF, 6 runs (1 to 10 atoms): 6 to 333 s each on 4 vCPUs (AMD EPYC).", "CCSD(T) in a quadruple-zeta basis, in PySCF, 17 runs (1 to 10 atoms): 4 to 250 s each on 4 vCPUs (AMD EPYC, Intel Xeon).", "search over the ions' shapes, conformers and spins, with the learned potential OrbMol-v2, 5 runs (4 to 10 atoms): 24 to 78 s each on 4 vCPUs (AMD EPYC).", "ωB97X-D3(BJ) relaxations of a cation, with its vibrations, and its single points in four functionals and with spin–orbit coupling, in PySCF, 6 runs (1 to 10 atoms): 4 to 273 s each on 4 vCPUs (AMD EPYC, Intel Xeon).", "ωB97X-D3(BJ) relaxations of an anion, in PySCF (10 atoms): 25 s on 4 vCPUs (AMD EPYC).", "ωB97X-D3(BJ) relaxations of an anion, with its vibrations, and its single points in four functionals and with spin–orbit coupling, in PySCF, 5 runs (1 to 9 atoms): 4 to 314 s each on 4 vCPUs (AMD EPYC).", "search over shapes, conformers and spins, with the learned potential OrbMol-v2 (9 atoms): 18 s on 4 vCPUs (AMD EPYC)."]}